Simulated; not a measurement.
{"formula": "ZnInGaTe2S2", "space_group": "C2", "property": "effective masses", "method": {"name": "r²SCAN+rVV10 without spin–orbit coupling or phonons, as the bare bands' conductivity masses, averaged over each edge's carriers at 300 K", "program": "The DFT code and BoltzTraP2 26.3.1", "known_error": "In our tests against HSE06 with spin–orbit coupling, r²SCAN's mean masses were 8% off for the electrons of 12 semiconductors and 13% off for the holes of nine, which were mostly too light."}, "notes": ["A carrier's mass is the harmonic mean over directions.", "The distance to the next band is the least at one k-point, among the states within 0.1 eV of the edge.", "Spin–orbit coupling on its heavy atoms can change the masses markedly.", "Coordinates of k are in the reciprocal axes of the conventional cell.", "The remaining notes are on the crystal's structure and ground state.", "The gap in r²SCAN+rVV10 is typically 20 to 30% too narrow, by our tests."], "values": {"electron_mass_mₑ": 0.26, "electron_masses_by_direction_mₑ": {"along a": 0.22, "normal to the ab plane": 0.28, "along b": 0.29}, "electron_density_of_states_mass_mₑ": 0.33, "effective_density_of_conduction_states_at_300_K_per_cm3": 4.7e+18, "conduction_bottom_at": "zone-boundary point k = (1, 0, −0.5)", "distance_to_the_next_conduction_band_eV": 1.17, "hole_mass_mₑ": 0.39, "hole_masses_by_direction_mₑ": {"at 2° from a": 0.15, "along b": 1.1, "at 2° from the normal to the ab plane": 6.4}, "hole_density_of_states_mass_mₑ": 0.88, "effective_density_of_valence_states_at_300_K_per_cm3": 2.1e+19, "valence_top_at": "Γ", "distance_to_the_next_valence_band_eV": 0.35}, "structure": {"cell": {"a": 8.082, "b": 10.972, "c": 5.886, "beta": 133.28}, "sites": [["Zn", "2a", 0, 0, 0], ["In", "2a", 0, 0.5076, 0], ["Ga", "2b", 0, 0.7772, 0.5], ["Te", "4c", 0.2146, 0.1536, 0.4738], ["S", "4c", 0.2259, 0.8799, 0.9693]], "relaxed_in": "r²SCAN+rVV10", "starting_structure": "a calculated one from the Open Quantum Materials Database"}, "ground_state": {"method": "r²SCAN+rVV10", "program": "dft", "energy_above_hull_meV_per_atom": 62, "magnetic_order": "none"}, "run_times": {"this_property": ["r²SCAN+rVV10 single point with band energies (7 atoms, 60 k-points, bands at 88 k-points): 24 s on 4 vCPUs (AMD EPYC).", "r²SCAN+rVV10 single point with band energies, 4 runs (7 atoms, 60 k-points): from 12 s to 15 s (both of those: bands at 320 k-points) on 16 vCPUs (AMD EPYC), summing to 55 s.", "BoltzTraP2, band interpolation and Boltzmann transport (7 atoms, 3 bands, 608 irreducible k-points): 8 s on 4 vCPUs (AMD EPYC).", "Together these used 17 vCPU-minutes."]}}